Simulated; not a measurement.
{"formula": "InAsSe3", "space_group": "C2/m", "property": "point defect", "of": {"defect": "Se on As's site"}, "method": {"name": "HSE06 supercell at one k-point, with the atoms held where r²SCAN+rVV10 left them after a search in PBEsol, and corrected for its size", "program": "VASP 6.6.1, with our DFT code for the band gap and the permittivities, and pydefect 0.10.1 for the correction", "known_error": "This sort of defect wasn't checked systematically, but donors' levels deeper than 0.1 eV were 0.3 eV from measured ones on average, and anion vacancies' 0.5 eV; it binds localised holes less deeply than our study in r²SCAN, by up to 2 eV in the widest gaps."}, "notes": ["Charges from +1 to −1 were calculated, in a supercell of 50 atoms whose images lie 10.6 Å apart. There, at one mean-value k-point, away from Γ, VASP relaxed eleven defect structures with PBEsol, and then, with r²SCAN+rVV10, the best at each charge that the defect held. A relaxation stops, often at its first step in the second functional, once it is predicted to gain under 4 meV more in the first or 8 meV in the second, and that gain is counted. One that runs out of steps may have up to 50 meV left. The size correction (after Kumagai and Oba) uses a static permittivity of 5.8 to 12.4 by axis, from our DFT code's perturbation theory with r²SCAN. That functional gives this crystal a direct gap of only 0.45 eV, so the permittivity is a rough one, from a coarse k-mesh that avoids the points of high symmetry.", "Only the nearest neighbours are listed, so longer bonds may be left out."], "caution": "The crystal's structure or ground state is in some doubt; see the notes after the results.", "values": {"host_band_gap_eV": 0.88, "stable_charges": [0, -1], "further_charges_may_be_stable": true, "transition_levels": [{"charges": "0/-1", "above_valence_band_eV": 0.49, "below_conduction_band_eV": 0.38}]}, "structure": {"cell": {"a": 16.908, "b": 3.679, "c": 10.614, "beta": 117.26}, "sites": [["In", "4i", 0.1568, 0, 0.3894], ["As", "4i", 0.441, 0, 0.2337], ["Se", "4i", 0.1451, 0, 0.9233], ["Se", "4i", 0.3182, 0, 0.4097], ["Se", "4i", 0.4313, 0, 0.8148]], "relaxed_in": "r²SCAN+rVV10", "starting_structure": "a calculated one from the Alexandria database"}, "ground_state": {"method": "r²SCAN+rVV10", "program": "our DFT code", "energy_above_hull_meV_per_atom": 102, "magnetic_order": "none"}, "notes_on_the_results": {"notes": ["VASP then ran HSE06 on four of the defect's structures and on the perfect cell, with the atoms held. Those are the states that were stable in r²SCAN or might become so, and the hybrid hasn't tested any other charge. The valence-band top is the perfect cell's highest level, moved by r²SCAN's step from its k-point to the true top, and the gap of 0.9 eV is HSE06's by our DFT code.", "As the Fermi level rises through the gap, the defect's charge goes from 0 to −1. (0/−1) lies 0.49 eV above the valence-band top and 0.38 eV below the conduction-band bottom. No positive state was found to be stable in the gap (but no starting structure put a second hole into the first one's distortion).", "Counting from the valence-band top, the study from r²SCAN+rVV10's energies, in the same gap, has (0/−1) at 0.53 eV. That study's energy at a charge of 0 isn't plain r²SCAN's, whose self-interaction tends to spread a carrier. The trapped hole's energy is taken from its orbital, as calculated in the same structure without that carrier.", "At a charge of 0, with one unpaired electron and 60% of the atoms' spin on one Se, it has 2 Se at 2.34 to 2.40 Å, where As had 3 Se at 2.45 Å (of which 1 Se is now 3.44 Å away), and lies 0.5 Å off the site. At a charge of −1, it has 2 Se at 2.34 to 2.41 Å, where As had 3 Se at 2.45 Å (of which 1 Se is now 3.78 Å away), and lies 0.8 Å off the site.", "With self-interaction taken out, the study in r²SCAN traps a hole 0.53 eV from the valence-band top, at a charge of 0. Methods can differ by half an eV or more on such a carrier, even on one structure.", "The remaining notes are on the crystal's structure and ground state.", "In r²SCAN+rVV10, a gap as narrow as this crystal's is often half the real one, or less."]}, "run_times": {"this_property": ["Our DFT code, r²SCAN single point, 2 runs (10 atoms): 11 s (36 k-points) and 21 s (144 k-points) on 4 vCPUs (AMD EPYC).", "Our DFT code, r²SCAN single point with band energies, 2 runs (10 atoms, 81 k-points): 9 s (bands at 52 k-points) and 15 s (bands at 132 k-points) on 16 vCPUs (AMD EPYC).", "Our DFT code, r²SCAN single point with band energies, 3 runs (10 atoms, 81 k-points, bands at 10 k-points): 13 to 17 s each on 4 vCPUs (AMD EPYC), summing to 44 s.", "Our DFT code, HSE06 single point with band energies (10 atoms, 81 k-points, bands at 8 k-points): 4.2 min on 16 vCPUs (AMD EPYC).", "Our DFT code, r²SCAN single point with band energies (10 atoms, 81 k-points, bands at 4 k-points): 19 s on 4 vCPUs (Intel Xeon).", "Our DFT code, r²SCAN DFPT permittivity and Born charges with their ground state (10 atoms, 36 k-points): 2.7 min on 16 vCPUs (AMD EPYC).", "Our DFT code, r²SCAN DFPT Γ-point phonons with their ground state (10 atoms, 36 k-points): 16 min on 16 vCPUs (Intel Xeon).", "pydefect, finite-size charge corrections, 21 runs: 2 to 4 s each on 4 vCPUs (AMD EPYC), summing to 65 s.", "Its runs, timed or not, include those on the perfect crystal, and the semilocal search for the defect's structures."]}}